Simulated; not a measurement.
{"formula": "SrBiCr2O6", "space_group": "P1", "property": "magnetic ground state among collinear orders", "method": {"name": "r²SCAN+U (U = 1 eV on Cr)", "program": "dft", "known_error": "On oxides and halides with a U in our tests, it told rightly whether a magnet has a net moment or is an antiferromagnet in 158 of 184, missed measured ordered moments by 0.3 μB on average, and gave an order to 10 of 11 that really have none. Its competing phases and elements may have used any of our builds. Put on one zero, their energies agreed within 0.13 meV per atom in nine of ten, but about one magnetic run in fifty ended in another state."}, "notes": ["The moments are spins alone, and a site's is that within a sphere whose radius is about 0.4 of its atom's shortest bond.", "A label such as Cr2 counts that element's sites, in the structure's order.", "The values with spin–orbit coupling rest on a further run, with no atom moved and the spins started along c. All the others leave it out.", "In our tests on oxides, the gap in r²SCAN with a U missed measured ones by 0.5 eV on average, and was about as often too wide as too narrow.", "With a U, an order of the d orbitals can distort a crystal far more than it really does."], "caution": "Some of these results are doubtful; see the notes after them.", "values": {"magnetic_order": "antiferromagnetic", "kind_of_order_is_decided_in_this_method": false, "net_moment_μB_per_formula_unit": 0.0, "site_moments_μB": {"Cr2": [1.75, -1.75], "Cr1": [2.31, -2.31], "O1": [0.07, -0.07]}, "with_spin_orbit": {"sizes_of_spin_moments_μB": {"Cr": {"from": 1.75, "to": 2.31}}}, "without_it_on_the_same_k_points": {"sizes_of_spin_moments_μB": {"Cr": {"from": 1.75, "to": 2.31}}}, "list_of_orders": [{"order": "parallel spins", "energy_meV_per_magnetic_atom": 0}, {"order": "spins opposed in none of the Cr–Cr pairs at 3.85 Å and all at 3.90 Å", "energy_meV_per_magnetic_atom": 22}, {"order": "spins opposed in 2/3 of the Cr–Cr pairs at 3.85 Å and 1/3 at 3.90 Å", "energy_meV_per_magnetic_atom": 36}, {"order": "spins opposed in all of the Cr–Cr pairs at 3.85 Å and none at 3.90 Å", "energy_meV_per_magnetic_atom": 44}, {"order": "the ground state's order (spins opposed in 2/3 of the Cr–Cr pairs at 3.85 Å and 2/3 at 3.90 Å)", "energy_meV_per_magnetic_atom": 44}, {"order": "spins opposed in all of the Cr–Cr pairs at 3.85 Å and all at 3.90 Å", "energy_meV_per_magnetic_atom": 67}]}, "structure": {"cell": {"a": 5.424, "b": 5.447, "c": 5.48, "alpha": 119.68, "beta": 119.13, "gamma": 90.44}, "sites": [["Sr", "1a", 0, 0, 0], ["Bi", "1a", 0.5302, 0.4714, 0.9632], ["Cr", "1a", 0.2438, 0.7559, 0.5099], ["Cr", "1a", 0.7504, 0.2566, 0.502], ["O", "1a", 0.0343, 0.5126, 0.567], ["O", "1a", 0.4506, 0.0344, 0.4892], ["O", "1a", 0.5037, 0.0704, 0.0135], ["O", "1a", 0.5326, 0.5421, 0.5657], ["O", "1a", 0.933, 0.9634, 0.4599], ["O", "1a", 0.9643, 0.4667, 0.0115]], "relaxed_in": "r²SCAN+U (U = 1 eV on Cr)", "starting_structure": "a calculated one from the Alexandria database"}, "ground_state": {"method": "r²SCAN+U", "program": "dft", "energy_above_hull_meV_per_atom": 40}, "notes_on_the_results": {"notes": ["The lowest orders lie so close that the rougher and the final runs rank them differently, so the kind of order isn't decided.", "By their coarse meshes of k-points, the list's energies can be several meV off.", "The crystal's relaxation began in space group R3 with 10 atoms in the primitive cell, and didn't keep that symmetry.", "Spins are parallel out to 3.77 Å, and opposed in all of the Cr1–Cr2 pairs at 3.84 Å and in 2/3 at 3.89 Å. The spins form alternating (1 −1 1) layers, 2.8 Å apart. The pairs that O bridges at over 140° are Cr–O–Cr at 3.77 Å (164°), all parallel; Cr–O–Cr at 3.84 Å (162°) and 3.96 Å (163°), all opposed; and Cr–O–Cr at 3.89 Å (161 to 166°), 2/3 opposed.", "This is the lowest state found from nine collinear starts. The list's distances and energies, per Cr, are from rougher runs with fewer k-points, on the structure relaxed from parallel spins. With the two compared states relaxed and with the full k-points, this state lies 1.5 meV per Cr below parallel spins. The list leaves out further states, from +47 up.", "This order ends lower than in the list, after a relaxation that strains the crystal by up to 1.5% and shifts atoms by up to 0.13 Å.", "The electrons with a U may settle in several states, and this is the lowest that a search found in this cell. The orbitals with a U have less symmetry than the starting structure, and the atoms were free to follow."]}}